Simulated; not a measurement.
{"property": "capture of carriers at a defect's level", "host": "β-Ga₂O₃", "formula": "Ga2O3", "space_group": "C2/m", "defect": "C on a site of O", "symbol": "C_O", "level": "(+2/+1)", "lies_on": "site 1 of O's 3 kinds (3 Ga at a mean 1.91 Å in the crystal)", "method": "Every value is calculated by DFT, and not measured, in our plane-wave PAW DFT code. Each is under its method's name: the screened hybrid HSE06; DD-r²SCAN, which is r²SCAN with a share of 1/ε∞ = 0.265 of unscreened exact exchange; the middle-range hybrid HISS; or plain r²SCAN, whose gap is too narrow. The cell has 170 sites, on r²SCAN's lattice, with one mean-value k-point and smooth cutoffs centred on 510 eV (HSE06 and HISS) and 540 eV (DD-r²SCAN and r²SCAN). Each charge's start came from a search of many sites, shapes and spins in r²SCAN and HSE06, on an earlier build. HSE06 relaxed those starts. To find two states that a downhill path joins, one charge's structure is then given the other charge and relaxed. Each method relaxed both states at those spins, and followed each along the line through the minima, with closed shells kept unpolarised. Lower electronic states were searched for at both minima's structures, and not at the other points. The points take a looser SCF tolerance than the default, which moved a test's energy by under 0.2 meV. Where the carrier leaves its orbital on the defect, the difference of the two curves is extended as a straight line. Levels have Kumagai and Oba's correction (Phys. Rev. B 89, 195205), and count from that method's own band edges. The ions beyond the cell are added, as a second vibration that a point charge displaces, to the relaxation energies, Huang–Rhys factors, light, barriers and cross-sections. Cross-sections follow Alkauskas, Yan and Van de Walle (Phys. Rev. B 90, 075202), on each method's anharmonic curves. All take HSE06's electron–phonon coupling with the bands within 26 meV of the edge, uncorrected for the cell's charge, and a point charge's Sommerfeld factor at HSE06's harmonic mean mass. That analysis is by our own code. There is no spin–orbit coupling, dispersion term, vibrational entropy or narrowing of the gap by vibrations.", "lab_check": {"result": "This kind missed most of the marks that were set before it was compared with measurements. Only its levels passed. The figures are HSE06's, mostly for Si, Ge and GaN, and no gate oxide or silicon nitride was checked.", "levels": "Passed in HSE06 and DD-r²SCAN, and missed in the other two. 55 of 57 were found, and missed by 0.13 eV on average (10% of the gap), and by up to 0.67. DD-r²SCAN's missed by 0.13, HISS's by 0.18 and r²SCAN's by 0.28. Differences within a host missed by 0.14 eV, which is 90% of their mean size, though those over 0.2 eV had the right sign in 93% of pairs. The only three in oxides (Ga₂O₃ and ZnO) were all about 0.4 eV too shallow (34 to 71% of their depth). HSE06's gaps of GaN and AlN are 8% too narrow, and the other hybrids' 5 to 16% too wide. Oxides' gaps may be further off.", "relaxation_energies": "Missed. 20 were too large by 0.17 eV on average (53% of the measured mean), as an offset and not a factor, and the other hybrids' were larger still. In GaN about 0.07 eV of that comes from how the measured ones are defined. Changes within a host were good to 28%, and those over 0.1 eV had the right sign in 96% of pairs. Ten phonon energies were 37% too low, largely as they leave out the ions beyond the cell.", "light": "Missed. All 16 energies were too low, by 0.45 eV on average (17%; DD-r²SCAN's missed by 12% and HISS's by 11%) and by up to 1.3 in ZnO, though changes over 0.2 eV within a host all had the right sign. Ten widths in GaN were within 11% on average, but their order was unreliable.", "cross_sections": "Missed badly. 30 of 44 got a value. The 16 that release under three times their relaxation energy were off by a median factor of 10, and by up to 10⁵. The other 14 were off by a median factor of about 6,000, and by up to 10¹⁰ or more, nearly all too low, as were all 7 at attractive centres.", "barriers": "Missed. The cross-sections' own had a value for only 11, which missed by 0.02 eV on average, or as much as their size. Of the 16 classical barriers on the curves, 8 were under 0.1 eV, and the rest were 0.12 to 2.3 eV. So a high barrier or a small cross-section here doesn't show that the real capture is slow."}, "known_error": "A random sample, of 69 levels of 25 defects, was repeated in HSE06 in a cell about twice as large, at one k-point. In gaps over 2 eV the levels moved by 0.3% of the gap on average, the relaxation energies by 1.5% of their mean and the barriers by 5% of theirs. In narrower gaps those were 1.3%, 7% and 27%, the last mostly in a few cases. Cross-sections typically moved under twofold, but at worst by over 10⁵ (in Ge). By the later, fuller set of those repeats, about one in nine distances between the minima, and one in seven Huang–Rhys factors, moved by 10% or more. Searching 26 crossings in all coordinates changed their barriers by about 20% of their mean, and lowered 5 by over 0.1 eV. In a small cell, VASP's HSE06 repeated 172 sums of the two relaxation energies to 0.3% of their mean in the wider gaps, and to 0.5% in the narrower. In one more it ended in another electronic state, and was 55% higher. A barrier that rests on an extended curve is rough. Searching 61 defects again, with three times the random moves, found a lower state at 7 of their 183 stable charges (4%).", "definitions": "Q is the mass-weighted distance along the straight line from the higher charge's minimum (x = 0) to the lower's (x = 1). A charge's relaxation energy is its energy at the other's structure above its own minimum. Its phonon energy is from the cell's curvature along Q about that minimum, and its Huang–Rhys factor counts the phonons in its relaxation. A barrier on the curves is the least classical energy at which the two states meet, with the carrier at its band's edge. Tunnelling or a crossing off the line can make a real activation energy far lower, and a repulsive centre's field adds to it. Marcus's is (released − λ)²/4λ, for the mean relaxation energy λ, where the two are within twofold. A capture is inverted if it releases more than the final charge's relaxation energy. Light's energies are vertical ones, between the level and that band's edge. They're given where they lie in the gap and both charges keep the carrier on the defect, and don't show that it glows. A width is at half height, for a Gaussian. It takes one vibration along the line for all those in the cell, and so is narrower than they would give wherever soft and stiff ones both take part. A cross-section is for direct capture by many phonons alone, into one final structure, and is the coefficient over √(3kT/m), with the density-of-states mass. It leaves out capture through excited or hydrogen-like states, other vibrations, Auger capture and light, so a real one can be far larger. The carrier is taken to be in its band, though many oxides trap holes by themselves. A host's atom between the sites, with an empty site beside it, has sometimes just swung aside by about 1 Å, with its bonds whole. A small v is a vacancy.", "notes_with_values_in_HSE06_unless_they_name_another_method": ["In this host HSE06 traps a hole with no defect, about 0.24 eV from its band's edge. So a defect binds one only by as much as its level is deeper than that.", "Some of these results are doubtful; see the notes after them."], "band_gap_eV": {"HSE06": 4.21, "DD-r²SCAN": 5.54, "HISS": 5.39, "r²SCAN": 3.02}, "level_above_valence_band_eV": {"HSE06": 2.8, "DD-r²SCAN": 3.43, "HISS": 3.47, "r²SCAN": 1.83}, "distance_between_the_minima_u½Å": {"HSE06": 2.91, "DD-r²SCAN": 2.85, "HISS": 2.87, "r²SCAN": 2.86}, "longest_move_of_an_atom_Å": {"HSE06": 0.21, "DD-r²SCAN": 0.18, "HISS": 0.18, "r²SCAN": 0.21}, "part_of_each_relaxation_energy_from_ions_beyond_the_cell_eV": 0.3, "states": [{"charge": 2, "net_spin_μB": 0, "structure_in_HSE06": "One O lies between the sites, with 1 C at 1.27 Å and 2 Ga at 1.99 to 2.45 Å. One C lies 0.95 Å from a 3-fold site of O, with 1 O at 1.27 Å and 2 Ga at 1.99 to 2.07 Å. A 3-fold site of O is empty, 1.02 Å from the O and 2.20 Å from the C. Those two atoms are 1.27 Å apart.", "relaxation_energy_eV": {"HSE06": 1.39, "DD-r²SCAN": 1.47, "HISS": 1.5, "r²SCAN": 1.29}, "phonon_energy_meV": {"HSE06": 34, "DD-r²SCAN": 36, "HISS": 36, "r²SCAN": 34}, "Huang_Rhys_factor": {"HSE06": 36.0, "DD-r²SCAN": 36.0, "HISS": 37.0, "r²SCAN": 33.0}}, {"charge": 1, "net_spin_μB": 1, "structure_in_HSE06": "One O lies between the sites, with 1 C at 1.41 Å and 2 Ga at 1.91 to 2.21 Å. One C lies 0.77 Å from a 3-fold site of O, with 1 O at 1.41 Å and 2 Ga at 1.93 to 2.02 Å. A 3-fold site of O is empty, 1.02 Å from the O and 2.34 Å from the C. Those two atoms are 1.41 Å apart.", "relaxation_energy_eV": {"HSE06": 1.29, "DD-r²SCAN": 1.37, "HISS": 1.4, "r²SCAN": 1.2}, "phonon_energy_meV": {"HSE06": 31, "DD-r²SCAN": 33, "HISS": 33, "r²SCAN": 31}, "Huang_Rhys_factor": {"HSE06": 35.0, "DD-r²SCAN": 36.0, "HISS": 37.0, "r²SCAN": 33.0}}], "electron_capture": {"reaction": "C_O(+2) + e⁻ → C_O(+1)", "centre": "attractive", "energy_released_eV": {"HSE06": 1.4, "DD-r²SCAN": 2.11, "HISS": 1.92, "r²SCAN": 1.19}, "barrier_rests_on_an_extended_curve_in": "HSE06", "barrier_on_the_curves_eV": {"HSE06": 0.0, "HISS": 0.06, "r²SCAN": 0.0}, "Marcus's_barrier_eV": {"HSE06": 0.0, "DD-r²SCAN": 0.08, "HISS": 0.04, "r²SCAN": 0.0}, "emitted_light_eV": {"HSE06": 0.11, "DD-r²SCAN": 0.74, "HISS": 0.53}, "its_width_at_0_K_eV": {"DD-r²SCAN": 0.56}, "absorbed_light_that_frees_the_carrier_eV": {"HSE06": 2.8, "DD-r²SCAN": 3.58, "HISS": 3.42, "r²SCAN": 2.48}, "direct_multiphonon_cross_section_at_300_K_cm²": {"HSE06": 6e-14, "DD-r²SCAN": 3.2e-15, "HISS": 1.4e-14, "r²SCAN": 6.6e-14}, "its_range_among_the_hybrids_in_decades": 1.3, "in_HSE06": {"coupling_eV_per_u½Å": 0.021, "coupling_taken_at": "C_O(+1)", "Sommerfeld_factor_at_300_K": 15.0, "coefficient_at_300_K_cm³_per_s": 1.4e-06, "cross_section_cm²": {"150 K": 1.3e-13, "450 K": 3.6e-14}, "its_activation_energy_near_300_K_eV": -0.03}}, "hole_capture": {"reaction": "C_O(+1) + h⁺ → C_O(+2)", "centre": "repulsive", "energy_released_eV": {"HSE06": 2.8, "DD-r²SCAN": 3.43, "HISS": 3.47, "r²SCAN": 1.83}, "barrier_on_the_curves_eV": {"r²SCAN": 0.06}, "Marcus's_barrier_eV": {"HSE06": 0.4, "DD-r²SCAN": 0.71, "HISS": 0.7, "r²SCAN": 0.07}, "emitted_light_eV": {"HSE06": 1.41, "DD-r²SCAN": 1.96, "HISS": 1.97, "r²SCAN": 0.54}, "its_width_at_0_K_eV": {"HSE06": 0.57, "DD-r²SCAN": 0.59, "HISS": 0.6}, "absorbed_light_that_frees_the_carrier_eV": {"HSE06": 4.09, "DD-r²SCAN": 4.8, "HISS": 4.86}, "doubts_on_the_cross_section": "A point charge overstates the repulsion of so heavy or weakly screened a carrier.", "direct_multiphonon_cross_section_at_300_K_cm²": {"HSE06": 3e-24, "DD-r²SCAN": "under 1e-24", "HISS": "under 1e-24", "r²SCAN": 6.5e-21}, "in_HSE06": {"coupling_eV_per_u½Å": 0.0079, "coupling_taken_at": "C_O(+2)", "Sommerfeld_factor_at_300_K": 1.4e-05, "coefficient_at_300_K_cm³_per_s": 1.8e-17, "cross_section_cm²": {"150 K": "under 1e-24", "450 K": 9.8e-23}, "its_activation_energy_near_300_K_eV": 0.22}}, "agreement_between_methods": {"the_level_lies": {"in the gap's upper half": "HSE06, DD-r²SCAN, HISS and r²SCAN"}, "the_lower_barrier_on_the_curves_is": {"the electron's": "HSE06, DD-r²SCAN, HISS and r²SCAN"}, "the_electron's_capture_is": {"inverted": "HSE06, DD-r²SCAN and HISS", "not inverted": "r²SCAN"}, "the_hole's_capture_is": {"inverted": "HSE06, DD-r²SCAN, HISS and r²SCAN"}, "range_of_λ_among_the_hybrids_as_percent_of_its_mean": 7}, "atoms_in_HSE06": {"orbital_that_takes_the_carrier": "By Löwdin's projections at x = 0.5 and one k-point, which can make like atoms differ, it has 57% on C1 (mostly p), 16% on O1 (mostly p) and 5% on Ga6 (mostly p), and 1% on the half of the atoms that is furthest from the defect.", "bonds_and_near_distances_that_change_most_Å_from_+2_to_+1": ["O1–Ga4 2.446 → 2.207", "O1–C1 1.272 → 1.407", "Ga7–O3 2.240 → 2.109", "Ga1–O1 1.991 → 1.906", "O5–Ga6 1.899 → 1.976", "O4–Ga4 1.925 → 1.992"], "columns": "atom | place at x = 0, in Å from the defect's middle | move to x = 1, in Å | moments at x = 0 and 1, in μB | Bader charges likewise", "nearest_atoms": ["C1 | -1.01 0.39 0.38 | -0.04 0.20 0.06 | 0.00 0.53 | 0.19 -0.38", "O1 | 0.19 0.08 0.11 | 0.04 0.08 -0.05 | 0.00 0.15 | -1.27 -1.25", "Ga1 | 1.36 -0.43 1.64 | -0.05 0.04 -0.11 | 0.00 0.01 | 1.97 1.97", "Ga2 | -2.05 1.02 -1.20 | -0.02 0.01 0.06 | 0.00 0.05 | 1.80 1.77", "Ga3 | -1.92 -0.54 1.99 | 0.04 0.01 -0.09 | 0.00 0.04 | 1.92 1.89", "Ga4 | 1.19 1.22 -1.81 | -0.08 -0.02 0.13 | 0.00 0.00 | 2.03 2.04", "Ga5 | 1.23 -2.16 -1.86 | -0.01 0.01 0.01 | 0.00 0.00 | 2.01 2.01", "O2 | 1.36 -0.48 -2.95 | -0.02 -0.01 0.02 | 0.00 0.00 | -1.34 -1.34", "Ga6 | -2.00 2.72 2.13 | 0.08 -0.09 -0.11 | 0.00 0.07 | 2.01 1.99", "O3 | -0.10 2.50 2.52 | 0.06 0.07 0.07 | 0.00 0.03 | -1.34 -1.34", "O4 | 1.35 2.62 -3.12 | -0.01 -0.02 0.04 | 0.00 0.00 | -1.35 -1.35", "O5 | -2.10 4.14 3.39 | 0.01 -0.04 -0.06 | 0.00 0.00 | -1.35 -1.35", "Ga7 | -0.19 4.13 4.04 | 0.00 -0.03 -0.03 | 0.00 0.00 | 2.05 2.05"]}, "curves_in_HSE06": {"columns": "x | Q in u½Å | the cell's energy in eV above its own minimum, of C_O(+2) | of C_O(+1). Brackets mark a point that the curve leaves out, as one charge's electrons are changing their state there or before it, and a dash one that wasn't obtained.", "points": ["-1.41 | -4.10 | 2.604 | –", "-1.05 | -3.05 | 1.408 | –", "-0.70 | -2.03 | 0.610 | –", "-0.35 | -1.01 | 0.148 | (1.596)", "0.00 | 0.00 | 0.000 | 0.993", "0.25 | 0.73 | 0.073 | 0.561", "0.50 | 1.46 | 0.286 | 0.249", "0.75 | 2.19 | 0.631 | 0.062", "1.00 | 2.91 | 1.098 | 0.000", "1.38 | 4.01 | 2.008 | 0.140", "1.77 | 5.17 | 3.220 | 0.604", "2.17 | 6.34 | 4.622 | 1.411", "2.58 | 7.52 | (6.137) | 2.621"]}, "host_crystal": {"primitive_cell_Å": ["0.0000 3.0398 0.0000", "-1.3888 0.0000 5.6410", "6.1283 -1.5199 0.0022"], "supercell_matrix": [[-2, -2, -1], [-4, 1, 0], [1, -1, -2]], "nearest_image_Å": 12.6, "means_over_directions_in_r²SCAN": {"optical_permittivity": 3.78, "static_permittivity": 11.0, "mean_longitudinal_optical_phonon_meV": 80}, "masses_of_one_band_and_valley_in_HSE06": {"electron": {"density_of_states": 0.27, "harmonic_mean": 0.27}, "hole": {"density_of_states": 3.7, "harmonic_mean": 3.6}}}, "notes_on_the_results": {"notes_with_values_in_HSE06_unless_they_name_another_method": ["C_O(+2) is never the lowest charge (a negative U), by at least 0.06 eV: +4 and 0 are equal at 2.31 eV from the valence band's edge, though their lowest states and its own aren't all on one kind of site.", "This C_O(+1) lies 0.15 eV above the lowest that was found at that charge, which lies on site 3 of O's 3 kinds (3 Ga at a mean 1.87 Å in the crystal). The level between the two charges' lowest states, which needs a change of site, is at 2.65 eV from the valence band's edge.", "C_O(+1) is never the lowest charge (a negative U), by at least 0.40 eV: +4 and 0 are equal at 2.31 eV from the valence band's edge."]}, "run_times": ["HSE06 relaxation and search for lower electronic states in our DFT code, 4 runs (170 atoms): 22 to 28 s each on one H100.", "HSE06 in our DFT code: both charges' relaxations, the points of both curves, and the searches for lower electronic states (170 atoms): 247 s on one H100.", "HSE06 relaxation of the perfect supercell, and band edges in the primitive cell, in our DFT code (170 atoms): 19 s on one H200.", "HSE06 electron–phonon couplings with the band edges in our DFT code (170 atoms): 163 s on one H100.", "DD-r²SCAN in our DFT code: both charges' relaxations, the points of both curves, and the searches for lower electronic states (170 atoms): 298 s on one H100.", "DD-r²SCAN relaxation of the perfect supercell, and band edges in the primitive cell, in our DFT code (170 atoms): 17 s on one H200.", "HISS in our DFT code: both charges' relaxations, the points of both curves, and the searches for lower electronic states (170 atoms): 221 s on one H100.", "HISS relaxation of the perfect supercell, and band edges in the primitive cell, in our DFT code (170 atoms): 51 s on one H200.", "r²SCAN in our DFT code: both charges' relaxations, the points of both curves, and the searches for lower electronic states (170 atoms): 1,184 s on 32 vCPUs (AMD EPYC 9755).", "r²SCAN relaxation of the perfect supercell, and band edges in the primitive cell, in our DFT code (170 atoms): 20 s on 32 vCPUs (AMD EPYC)."]}